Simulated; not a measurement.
{"formula": "LaY2Cu6", "space_group": "P6/mmm", "property": "Bader charges", "method": {"name": "r²SCAN, with Bader's analysis of the density", "program": "our DFT code", "known_error": "In our tests on over 100 crystals, our DFT code's and VASP's mean charges of an element differed by 0.01 e in the median, and by about 0.3 e at most, in perchlorates, where our DFT code's match a calculation with all the electrons."}, "notes": ["A Bader charge is not an oxidation state: in a salt it's usually smaller, and in an alloy it also counts how the atoms share the space.", "Our own script averages the atoms' charges, and gives any maximum of the density on a bond between two like atoms of a non-metal or metalloid to those atoms.", "Electrons between the atoms, as in an electride, count as an atom's unless the density has a maximum there."], "values": {"mean_charges_e": {"La": 1.39, "Y": 1.69, "Cu": -0.79}, "mean_basin_volumes_Å3": {"La": 21.5, "Y": 16.1, "Cu": 19.5}}, "structure": {"cell": {"a": 7.338, "c": 3.658}, "sites": [["La", "1a", 0, 0, 0], ["Y", "2c", "1/3", "2/3", 0], ["Cu", "6k", 0.3369, 0, 0.5]], "relaxed_in": "r²SCAN", "starting_structure": "a calculated one from the Alexandria database"}, "ground_state": {"method": "r²SCAN", "program": "our DFT code", "energy_above_hull_meV_per_atom": 16, "magnetic_order": "none"}, "run_times": {"this_property": ["Our DFT code, r²SCAN single point with Bader charges (9 atoms, 686 k-points): 23 s on 4 vCPUs (AMD EPYC)."]}}